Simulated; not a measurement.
{"formula": "Pd2Ag3Au6", "space_group": "C2/m", "property": "plasma frequency and Fermi velocity", "method": {"name": "r²SCAN", "program": "The DFT code and BoltzTraP2 26.3.1", "known_error": "In our tests on 28 metals, its plasma frequencies missed the measured ones by 13% in the median and were mostly too high, most of all in the magnets Fe and FeSn, at 1.7 and 2.6 times the measured."}, "notes": ["BoltzTraP2 interpolated the bands from 2236 irreducible k-points. The sums over the Fermi surface are at 300 K, without spin–orbit coupling. The plasma frequency is Drude's, unscreened. All electrons are taken to have one mean free path λ, which isn't calculated. Correlations that make electrons heavier are left out."], "structure": {"cell": {"a": 9.58, "b": 2.886, "c": 13.466, "beta": 89.95}, "sites": [["Pd", "4i", 0.1814, 0, 0.2715], ["Ag", "2a", 0, 0, 0], ["Ag", "4i", 0.0935, 0, 0.6356], ["Au", "4i", 0.2713, 0, 0.9069], ["Au", "4i", 0.3637, 0, 0.5498], ["Au", "4i", 0.4569, 0, 0.1852]], "relaxed_in": "r²SCAN", "starting_structure": "a calculated one from the Alexandria database"}, "values": {"plasma_frequency_eV": 6.99, "rms_fermi_velocity_1e5_m_per_s": 10.4, "resistivity_times_mean_free_path_1e-16_ohm_m2": 10.6, "lowest_plasma_frequency_eV": 6.32, "highest_plasma_frequency_eV": 7.74, "resistivity_times_mean_free_path_along_best_axis_1e-16_ohm_m2": 8.26, "resistivity_times_mean_free_path_along_worst_axis_1e-16_ohm_m2": 13.4}, "ground_state": {"method": "r²SCAN", "program": "dft", "energy_above_hull_meV_per_atom": 9, "magnetic_order": "none"}, "notes_on_the_results": {"notes": ["The plasma frequency is 7.74 eV along b, 6.84 at 9° from the normal to the bc plane and 6.32 at 9° from c, with a root mean square of 6.99. On their own k-mesh, these sums have 0.30 states per eV and atom at the Fermi level.", "The resistivity times λ is 8.26 × 10⁻¹⁶ Ω m² along b, 11.6 at 7° from the normal to the bc plane and 13.4 at 7° from c, with a harmonic mean of 10.6."]}, "run_times": {"this_property": ["r²SCAN single point with band energies, 9 runs (11 atoms, 300 k-points): from 22 s (bands at 125 k-points) to 81 s (bands at 764 k-points) on 16 vCPUs (Intel Xeon), summing to 7.2 min.", "BoltzTraP2, band interpolation and Boltzmann transport, 4 runs (11 atoms, 10 bands): from 14 s (313 irreducible k-points) to 33 s (2,236 irreducible k-points) on 4 vCPUs (Intel Xeon), summing to 82 s.", "Together these used 2.0 vCPU-hours."]}}